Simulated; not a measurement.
{"property": "migration barrier of a dopant or an impurity", "host": "ZnTe", "host_structure": "zinc-blende", "guest": "Br", "defect": "interstitial Br", "charge": -1, "unpaired_electrons": 0, "choice_of_charge": "A rough first look in r²SCAN tried the charges +1 and −1. This one was taken as the lowest of those over part of the gap. It needn't be the stable one at a given Fermi level.", "definition": "The highest point of the lowest path that was found on which the guest can travel without end in at least one direction, counted from the defect's lowest form (a form is a relaxed local minimum), at a fixed charge and spin. As for diffusion in equilibrium, the path needn't pass through that form, though a guest that starts there has to get out of it first. The guest may take a host atom's site while that atom stays beside it (within 3.3 Å for the lowest form, unless the path has a lower one, and about 4.7 Å on the way, or 0.3 Å more in the larger cell). It leaves out the energy to form the defect, and any trapping at others.", "method": "Plane-wave PAW DFT in our DFT code, on the host's r²SCAN lattice, with the supercell fixed and all atoms free. Forms were relaxed from many starts and joined by climbing-image elastic bands, in r²SCAN at 420 eV, in 64 sites with 2×2×2 k-points. The search then went on from its low forms and hops in 128 sites with one mean-value k-point. In all it took 35 relaxations and 7 bands in r²SCAN. r²SCAN's barrier is from single points on the deciding structures, at 520 eV with 2×2×2 k-points. HSE06's adds to each of those the change from r²SCAN to HSE06 in the 64-site cell, where both relaxed the forms and the bands. HSE06 had no search of its own. The barrier has no spin polarisation. Single points at 420 eV, with the searches' k-points, then tested the lowest form and the highest saddle against r²SCAN's triplet and, if that lay under 2.5 eV above, against a start with opposite spins. Warnings about magnetism can come from those. A charged cell has a uniform background, and no correction, which would nearly cancel in a barrier. There is no zero-point, thermal, spin–orbit or added dispersion term.", "known_errors": "Against measured barriers of interstitials, r²SCAN missed 13 in covalent semiconductors, mostly silicon, by 0.11 eV on average (at worst 0.75 too low); 5 of H, Li and He in TiO₂, SnO₂ and In₂O₃ by 0.42 eV on average (at worst 1.15 too low); and 10 loosely measured ones, most in nitrides, by 0.43 eV on average (at worst 1.15 too low). HSE06 did about as well. None was of a halogen or in HfO₂, ZrO₂ or Al₂O₃, and a measured barrier can include trapping or be along a harder direction. The search can miss a lower form or path. A second one, with other random starts and twice the effort, moved 3 of 97 barriers by over 0.1 eV. VASP, on the same structures, came within 0.02 eV of 18 r²SCAN barriers of closed-shell defects in hosts with a gap, on average, and 0.11 at worst.", "migration_barrier_eV": {"r2SCAN": 0.9, "HSE06": 0.88}, "r2SCAN_barrier_is_for_travel": "in all three dimensions", "directions": {"about": "These are r²SCAN's as relaxed, and those by extent count from form A. Directions and planes are in the conventional cell, and stand for their equivalents, which together may span more dimensions than one path does. All but the lowest had a lighter search, and so are upper bounds.", "r2SCAN_barriers_by_extent_of_travel_eV": {"in all three dimensions": 0.92}}, "path": {"about": "Structures and energies here are r²SCAN's as relaxed, before the final single points, and energies count from form A. A letter stands for all of a form's copies by symmetry, and a hop may be taken either way. Up to five of the lowest forms are listed, with those on the path. Other atoms than those named may lie well off their sites.", "forms": {"A": {"r2SCAN_energy_eV": 0.0, "is": "Br between the sites. Nearest to the guest are 4 Zn at 2.60 to 2.62 Å."}}, "hops": [{"hop": 1, "between": ["A", "A"], "largest_moves": "Br by 4.3 Å", "r2SCAN_energies_along_it_eV": [0.0, 0.1, 0.31, 0.48, 0.75, 0.92, 0.73, 0.48, 0.3, 0.15, 0.0], "is_the_highest": true}], "a_sequence_of_hops_that_repeats": [1], "at_the_highest_saddle": "Nearest to the guest are 1 Zn at 2.42 Å, 1 Te at 2.98 Å and 1 Zn at 3.02 Å."}, "r2SCAN_as_relaxed_by_sites_in_the_supercell_eV": {"64": 0.9, "128": 0.92, "64, for the larger cell's form and saddle": 0.9}, "structures": {"about": "The cells are the host's r²SCAN ones. The atoms are those within 4.5 Å of the guest, in Å from it, as r²SCAN relaxed them. The saddle needn't lie beside the lowest form.", "space_group": "F-43m (216)", "conventional_cell_ang": [[6.114, 0.0, 0.0], [0.0, 6.114, 0.0], [0.0, 0.0, 6.114]], "supercell_ang": [[0.0, 12.227, 12.227], [12.227, 0.0, 12.227], [12.227, 12.227, 0.0]], "lowest_form": ["Br 0.00 0.00 0.00", "Zn 1.50 -1.50 1.50", "Zn 1.50 1.50 -1.50", "Zn -1.51 -1.51 -1.51", "Zn -1.51 1.51 1.51", "Te -3.28 0.00 0.00", "Te -0.01 0.00 -3.28", "Te -0.01 -3.28 -0.01", "Te -0.01 3.28 0.01", "Te -0.01 0.01 3.28", "Te 3.28 0.00 0.00"], "highest_saddle": ["Br 0.00 0.00 0.00", "Zn -0.43 -0.48 2.34", "Te 2.03 1.97 0.93", "Zn -2.93 -0.10 -0.71", "Te -2.01 -2.07 0.93", "Zn -0.06 -3.00 -0.71", "Zn 0.24 3.04 -0.67", "Zn 3.10 0.19 -0.66", "Te -1.51 1.61 -2.31", "Te 1.64 -1.55 -2.28", "Zn 0.06 0.01 -3.74", "Te -1.48 1.48 3.77", "Te 1.53 -1.52 3.77"]}, "warnings_in_any_run_including_those_set_aside": {"cutoff_below_recommended": "The cutoff of 420 eV is below the recommended 500 eV.", "lost_moment": "An atom or the cell lost its initial magnetic moment."}, "run_times": ["a first look at one charge, with several r²SCAN relaxations side by side, in our DFT code (65 atoms): 1,320 s on 16 vCPUs (AMD EPYC).", "a stretch of the search, which is many r²SCAN relaxations and elastic bands, in our DFT code, 2 runs (65 to 129 atoms): 1,911 to 3,277 s each on 16 vCPUs (AMD EPYC).", "r²SCAN single point, in our DFT code, 2 runs (65 atoms): 66 to 84 s each on 16 vCPUs (AMD EPYC).", "r²SCAN single point, at the higher cutoff and on the finer mesh, in our DFT code, 2 runs (129 atoms): 225 to 259 s each on 16 vCPUs (AMD EPYC).", "relaxations in r²SCAN and then in HSE06, in our DFT code (65 atoms): 403 s on 16 vCPUs (AMD EPYC).", "elastic bands in r²SCAN and then in HSE06, with their ends' relaxations, in our DFT code (65 atoms): 984 s on 32 vCPUs (AMD EPYC).", "HSE06 single point, in our DFT code (65 atoms): 379 s on 16 vCPUs (AMD EPYC).", "r²SCAN single points that test a closed shell against spin-polarised states, in our DFT code (129 atoms): 543 s on 16 vCPUs (AMD EPYC).", "r²SCAN and HSE06 single points that test a closed shell against spin-polarised states, in our DFT code, 2 runs (65 atoms): 2,246 to 2,627 s each on 16 vCPUs (AMD EPYC)."]}